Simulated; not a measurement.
{"formula": "Bi3SbO7", "space_group": "C222_1", "property": "electric field gradients and quadrupole couplings", "method": {"name": "r²SCAN", "program": "dft", "known_error": "In our tests on 74 crystals, 83 quadrupole couplings of various elements lay typically 10% from the measured ones, and within 25% four times in five, though small ones can be far off."}, "notes": ["The gradients are for atoms at rest. Vzz is the tensor's principal value of largest size. A coupling is the size of eQVzz/h, for the isotope's tabulated quadrupole moment Q (Stone, IAEA, INDC(NDS)-0833, 2021, and for Bi arXiv:2503.19488). A site's number counts its element's sites in the structure's order. The gradients are calculated with harder PAW data than usual, which can change the gradients at elements other than Bi by about a tenth.", "Spin–orbit coupling is left out, which can move the gradients at and beside Bi and Sb. In our tests it moved some heavy elements' by next to nothing, and Bi's in Bi₂Se₃ by over half.", "The remaining notes are on the crystal's structure and ground state.", "With spin–orbit coupling a gap in r²SCAN is usually too narrow, so it needn't be nearer the real one than the gap without."], "caution": "Some of these results are doubtful; see the notes after them.", "structure": {"cell": {"a": 7.796, "b": 10.951, "c": 7.624}, "sites": [["Bi", "4a", 0.0374, 0, 0], ["Bi", "8c", 0.2387, 0.2566, 0.755], ["Sb", "4a", 0.5005, 0, 0], ["O", "4b", 0, 0.1321, 0.25], ["O", "4b", 0, 0.5565, 0.25], ["O", "4b", 0, 0.8639, 0.25], ["O", "8c", 0.1698, 0.371, 0.0418], ["O", "8c", 0.199, 0.3847, 0.4636]], "relaxed_in": "r²SCAN", "starting_structure": "a calculated one from the Alexandria database"}, "values": {"sites": {"Bi1": {"Vzz_1e21_V_per_m2": 21.8, "asymmetry": 0.59, "Vzz_axis": "along a", "isotope": "209Bi", "quadrupole_coupling_size_MHz": 223, "highest_NQR_line_MHz": 36.1}, "Bi2": {"Vzz_1e21_V_per_m2": -21.7, "asymmetry": 0.64, "Vzz_axis": "at 76° to its shortest bond (to O)", "isotope": "209Bi", "quadrupole_coupling_size_MHz": 222, "highest_NQR_line_MHz": 35.7}, "Sb": {"Vzz_1e21_V_per_m2": 6.91, "asymmetry": 0.01, "isotope": "121Sb", "quadrupole_coupling_size_MHz": 90.7, "highest_NQR_line_MHz": 27.2}, "O1": {"Vzz_1e21_V_per_m2": 1.1, "asymmetry": 0.42, "isotope": "17O", "quadrupole_coupling_size_MHz": 0.678, "highest_NQR_line_MHz": 0.197}, "O2": {"Vzz_1e21_V_per_m2": 10.6, "asymmetry": 0.51, "isotope": "17O", "quadrupole_coupling_size_MHz": 6.59, "highest_NQR_line_MHz": 1.89}, "O3": {"Vzz_1e21_V_per_m2": -0.86, "asymmetry": 0.12, "isotope": "17O", "quadrupole_coupling_size_MHz": 0.535, "highest_NQR_line_MHz": 0.16}, "O4": {"Vzz_1e21_V_per_m2": 9.47, "asymmetry": 0.44, "isotope": "17O", "quadrupole_coupling_size_MHz": 5.86, "highest_NQR_line_MHz": 1.7}, "O5": {"Vzz_1e21_V_per_m2": 6.29, "asymmetry": 0.9, "isotope": "17O", "quadrupole_coupling_size_MHz": 3.9, "highest_NQR_line_MHz": 1.05}}}, "ground_state": {"method": "r²SCAN", "program": "dft", "energy_above_hull_meV_per_atom": 34, "magnetic_order": "none"}, "notes_on_the_results": {"notes": ["By Löwdin's projections, Bi1's p orbital along the axis of Vzz holds 0.48 electrons, and the two across it 0.54 each on average; Bi2's p orbital along the axis of Vzz holds 0.56 electrons, and the two across it 0.51 each on average. These counts move charge from anions to cations, so they compare only between sites with like neighbours, and to about 0.03 electron. In our tests an imbalance of under 0.2 electron followed the gradient poorly.", "Where the asymmetry is near 1, Vzz's sign and axis say little.", "The remaining notes are on the crystal's structure and ground state.", "The crystal lies 34 meV per atom above another structure of this formula, a measured one (COD 9009778) in space group P-1.", "Without spin–orbit coupling, a wide gap in r²SCAN of an oxide of Bi is typically within about 10% of the measured edge of absorption."]}, "run_times": {"this_property": ["r²SCAN single point with electric field gradients (22 atoms, 128 k-points, 800 eV cutoff): 2.2 min on 4 vCPUs (AMD EPYC).", "r²SCAN single point (22 atoms, 128 k-points): 52 s on 4 vCPUs (AMD EPYC).", "Together these used 12 vCPU-minutes."]}}